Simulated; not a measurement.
{"series": "The ions of Ir(C5Me5)(C2H4)ₙ, in the gas", "what_changes": "the number of C2H4 ligands, n", "about": "These values are gathered from the members' own records, and the series may have further members that aren't given here. A pair of members is compared in the methods that have both. The methods disagree on it if two put it in opposite orders, each by more than any stated margin, and it's otherwise too close to tell if one is within that margin. Signs are counted likewise. A percentage is null where the mean size is within the margin. Agreement between methods doesn't show that they're right.", "quantities": [{"quantity": "the vertical ionisation energy, in eV", "methods_and_checks": ["Single points in PySCF, in a triple-zeta basis with diffuse functions (quadruple zeta for CCSD(T)), on ωB97X-D3(BJ) structures, with a shared spin–orbit shift and, unless the value is vertical, zero-point energy. A member may never have been made. The check that follows covers only the members that are marked as within it. On 24 measured vertical ionisation energies of transition metals' compounds (d⁰ and d¹⁰ halides and oxides, metallocenes and two carbonyls), ωB97M-V is off by a mean of 0.22 eV (2.3%), which passes the limit of 5% that was set beforehand, as do its trends."], "members": [{"member": "Ir(C5Me5)", "note": "The methods disagree on the spin of Ir(C5Me5): the singlet is lower in B2GP-PLYP-D3(BJ), by up to 0.15 eV. The relaxed Ir(C5Me5) is taken as the triplet in every method.", "ωB97M-V": 5.78, "PBE0-D3(BJ)": 5.75, "r²SCAN-D4": 5.78, "B2GP-PLYP-D3(BJ)": 5.7}, {"member": "Ir(C5Me5)(C2H4)", "ωB97M-V": 6.59, "PBE0-D3(BJ)": 6.46, "r²SCAN-D4": 6.36, "B2GP-PLYP-D3(BJ)": 6.53}, {"member": "Ir(C5Me5)(C2H4)2", "ωB97M-V": 6.98, "PBE0-D3(BJ)": 6.83, "r²SCAN-D4": 6.75, "B2GP-PLYP-D3(BJ)": 6.92}], "agreement": {"margin": 0.05, "all methods": {"on_each_member's_sign": {"agree": 3, "disagree": 0}, "on_each_pair's_order": {"agree": 3, "disagree": 0}}, "PBE0-D3(BJ) against ωB97M-V": {"on_each_member's_sign": {"agree": 3, "disagree": 0}, "on_each_pair's_order": {"agree": 3, "disagree": 0}, "mean_difference": -0.103, "mean_absolute_difference_as_percent_of_the_mean_size": 1.6, "mean_absolute_difference_in_changes_between_members_as_percent_of_their_mean_size": 10.0}, "r²SCAN-D4 against ωB97M-V": {"on_each_member's_sign": {"agree": 3, "disagree": 0}, "on_each_pair's_order": {"agree": 3, "disagree": 0}, "mean_difference": -0.153, "mean_absolute_difference_as_percent_of_the_mean_size": 2.4, "mean_absolute_difference_in_changes_between_members_as_percent_of_their_mean_size": 19.2}, "B2GP-PLYP-D3(BJ) against ωB97M-V": {"on_each_member's_sign": {"agree": 3, "disagree": 0}, "on_each_pair's_order": {"agree": 3, "disagree": 0}, "mean_difference": -0.0667, "mean_absolute_difference_as_percent_of_the_mean_size": 1.0, "mean_absolute_difference_in_changes_between_members_as_percent_of_their_mean_size": 1.7}}}, {"quantity": "the adiabatic ionisation energy, in eV", "methods_and_checks": ["Single points in PySCF, in a triple-zeta basis with diffuse functions (quadruple zeta for CCSD(T)), on ωB97X-D3(BJ) structures, with a shared spin–orbit shift and, unless the value is vertical, zero-point energy. A member may never have been made. Each ion has the lowest form that any start reached. Other isomers weren't searched for, and may lie lower. The check that follows covers only the members that are marked as within it. On 23 measured adiabatic ionisation energies of transition metals' compounds (small oxides, carbonyls, Cp compounds and three monofluorides), ωB97M-V is off by a mean of 0.22 eV (2.9%), which passes the limit of 5% that was set beforehand, as do its trends."], "members": [{"member": "Ir(C5Me5)", "note": "The methods disagree on the spin of Ir(C5Me5): the singlet is lower in B2GP-PLYP-D3(BJ), by up to 0.15 eV. The relaxed Ir(C5Me5) is taken as the triplet in every method.", "ωB97M-V": 5.66, "PBE0-D3(BJ)": 5.64, "r²SCAN-D4": 5.72, "B2GP-PLYP-D3(BJ)": 5.58}, {"member": "Ir(C5Me5)(C2H4)", "ωB97M-V": 6.15, "PBE0-D3(BJ)": 6.08, "r²SCAN-D4": 6.0, "B2GP-PLYP-D3(BJ)": 6.1}, {"member": "Ir(C5Me5)(C2H4)2", "ωB97M-V": 6.46, "PBE0-D3(BJ)": 6.41, "r²SCAN-D4": 6.33, "B2GP-PLYP-D3(BJ)": 6.47}], "agreement": {"margin": 0.05, "all methods": {"on_each_member's_sign": {"agree": 3, "disagree": 0}, "on_each_pair's_order": {"agree": 3, "disagree": 0}}, "PBE0-D3(BJ) against ωB97M-V": {"on_each_member's_sign": {"agree": 3, "disagree": 0}, "on_each_pair's_order": {"agree": 3, "disagree": 0}, "mean_difference": -0.0467, "mean_absolute_difference_as_percent_of_the_mean_size": 0.8, "mean_absolute_difference_in_changes_between_members_as_percent_of_their_mean_size": 6.2}, "r²SCAN-D4 against ωB97M-V": {"on_each_member's_sign": {"agree": 3, "disagree": 0}, "on_each_pair's_order": {"agree": 3, "disagree": 0}, "mean_difference": -0.0733, "mean_absolute_difference_as_percent_of_the_mean_size": 1.9, "mean_absolute_difference_in_changes_between_members_as_percent_of_their_mean_size": 26.3}, "B2GP-PLYP-D3(BJ) against ωB97M-V": {"on_each_member's_sign": {"agree": 3, "disagree": 0}, "on_each_pair's_order": {"agree": 3, "disagree": 0}, "mean_difference": -0.04, "mean_absolute_difference_as_percent_of_the_mean_size": 0.8, "mean_absolute_difference_in_changes_between_members_as_percent_of_their_mean_size": 11.2}}}, {"quantity": "the adiabatic electron affinity, in eV", "methods_and_checks": ["Single points in PySCF, in a triple-zeta basis with diffuse functions (quadruple zeta for CCSD(T)), on ωB97X-D3(BJ) structures, with a shared spin–orbit shift and, unless the value is vertical, zero-point energy. A member may never have been made. Each ion has the lowest form that any start reached. Other isomers weren't searched for, and may lie lower. The check that follows covers only the members that are marked as within it. On 36 measured adiabatic electron affinities of transition metals' compounds (mostly oxides and carbonyls, with only two halides), ωB97M-V is off by a mean of 0.20 eV (9.8%), which passes the limit of 12% that was set beforehand, as do its trends."], "members": [{"member": "Ir(C5Me5)", "note": "The methods disagree on the spin of Ir(C5Me5): the singlet is lower in B2GP-PLYP-D3(BJ), by up to 0.15 eV. The relaxed Ir(C5Me5) is taken as the triplet in every method.", "ωB97M-V": 0.89, "PBE0-D3(BJ)": 0.85, "r²SCAN-D4": 0.91, "B2GP-PLYP-D3(BJ)": 0.85}, {"member": "Ir(C5Me5)(C2H4)", "ωB97M-V": 0.65, "PBE0-D3(BJ)": 0.59, "r²SCAN-D4": 0.65, "B2GP-PLYP-D3(BJ)": 0.57}, {"member": "Ir(C5Me5)(C2H4)2", "note": "In ωB97M-V the anion lies above the neutral and a free electron, so it's at best metastable. Ir(C5Me5)(C2H4)2⁻ holds its electron so weakly that more diffuse functions might bind it markedly more.", "ωB97M-V": -0.8, "PBE0-D3(BJ)": -0.68, "r²SCAN-D4": -0.48, "B2GP-PLYP-D3(BJ)": -0.7}], "agreement": {"margin": 0.05, "all methods": {"on_each_member's_sign": {"agree": 3, "disagree": 0}, "on_each_pair's_order": {"agree": 3, "disagree": 0}}, "PBE0-D3(BJ) against ωB97M-V": {"on_each_member's_sign": {"agree": 3, "disagree": 0}, "on_each_pair's_order": {"agree": 3, "disagree": 0}, "mean_difference": 0.00667, "mean_absolute_difference_as_percent_of_the_mean_size": 9.4, "mean_absolute_difference_in_changes_between_members_as_percent_of_their_mean_size": 10.7}, "r²SCAN-D4 against ωB97M-V": {"on_each_member's_sign": {"agree": 3, "disagree": 0}, "on_each_pair's_order": {"agree": 3, "disagree": 0}, "mean_difference": 0.113, "mean_absolute_difference_as_percent_of_the_mean_size": 14.5, "mean_absolute_difference_in_changes_between_members_as_percent_of_their_mean_size": 18.9}, "B2GP-PLYP-D3(BJ) against ωB97M-V": {"on_each_member's_sign": {"agree": 3, "disagree": 0}, "on_each_pair's_order": {"agree": 3, "disagree": 0}, "mean_difference": -0.00667, "mean_absolute_difference_as_percent_of_the_mean_size": 9.4, "mean_absolute_difference_in_changes_between_members_as_percent_of_their_mean_size": 10.7}}}, {"quantity": "the peak of the total cross section for ionisation by electrons, in Å²", "methods_and_checks": ["The binary-encounter-Bethe (BEB) model, on PySCF's Hartree–Fock orbitals with its threshold moved to DFT's ionisation energy, or on G₀W₀'s levels from ωB97X-D3(BJ). Both have core potentials beyond Ne. On 1 measured peak cross section of a transition metal's compound, BEB on Hartree–Fock's levels is off by 0.30 Å² (2.0%), but that is too few to judge."], "members": [{"member": "Ir(C5Me5)", "note": "The methods disagree on the spin of Ir(C5Me5): the singlet is lower in B2GP-PLYP-D3(BJ), by up to 0.15 eV. The relaxed Ir(C5Me5) is taken as the triplet in every method.", "BEB on Hartree–Fock's levels": 30.4, "BEB on G₀W₀'s levels": 36.8}, {"member": "Ir(C5Me5)(C2H4)", "BEB on Hartree–Fock's levels": 35.5, "BEB on G₀W₀'s levels": 42.2}, {"member": "Ir(C5Me5)(C2H4)2", "BEB on Hartree–Fock's levels": 40.3, "BEB on G₀W₀'s levels": 47.9}], "agreement": {"BEB on G₀W₀'s levels against BEB on Hartree–Fock's levels": {"on_each_member's_sign": {"agree": 3, "disagree": 0}, "on_each_pair's_order": {"agree": 3, "disagree": 0}, "mean_difference": 6.9, "mean_absolute_difference_as_percent_of_the_mean_size": 19.5, "mean_absolute_difference_in_changes_between_members_as_percent_of_their_mean_size": 12.1}}}, {"quantity": "the mean static electronic polarisability, in Å³", "methods_and_checks": ["ωB97M-V without its VV10 term, in PySCF, with all electrons in x2c-TZVPPall and diffuse functions. The polarisability is the electronic part alone, from the dipole in small static fields. The check that follows covers only the members that are marked as within it. On 16 measured polarisabilities (of hydrides, halides, three metallocenes and OsO4), ωB97M-V is off by a mean of 0.31 Å³ (3.6%), which passes the limit of 6% that was set beforehand, as do its trends."], "members": [{"member": "Ir(C5Me5)", "note": "The methods disagree on the spin of Ir(C5Me5): the singlet is lower in B2GP-PLYP-D3(BJ), by up to 0.15 eV. The relaxed Ir(C5Me5) is taken as the triplet in every method.", "ωB97M-V": 26.4}, {"member": "Ir(C5Me5)(C2H4)", "ωB97M-V": 26.2}, {"member": "Ir(C5Me5)(C2H4)2", "ωB97M-V": 29.1}]}]}